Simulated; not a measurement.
{"formula": "BaSm2PtO5", "space_group": "P4/mbm", "property": "dielectric response", "method": {"name": "r²SCAN perturbation theory, at 0 K", "program": "our DFT code", "known_error": "In our tests against measurements, in r²SCAN, electronic permittivities over 5, in transition metals' compounds, were typically 16% too high (12 crystals), and static ones from 20 to 40 were 16% off (20, mostly measured at room temperature); in oxides with 4f in the core, three electronic ones were within 7% and four static ones under 30 were 1 to 22% off."}, "notes": ["The indices and the reflectance, at normal incidence, hold well below the gap and above the vibrations, and the polarisability is by Clausius and Mossotti's relation. A single permittivity is a mean over directions, and the single index and the reflectance follow from the mean electronic permittivity. The principal indices are listed lowest first, and the birefringence is their spread.", "Tensors have x along a and y in the plane of a and b, and a Born tensor is that of the atom at its site's listed position, with a row for each direction of the field. An element's sites are numbered in the structure's order.", "The listed frequencies are harmonic, at Γ and transverse, with each degenerate set given once. Stability away from Γ wasn't calculated.", "The values leave out spin–orbit coupling.", "The remaining notes are on the crystal's structure and ground state.", "Sm is calculated as trivalent, with its 4f electrons held in the core, so their moment and levels are left out. Its PAW file is pslibrary's, regenerated with an added f projector that was set by agreement with VASP.", "Sm's empty 4f level may really lie below the conduction band, and narrow the gap.", "The gap in r²SCAN is usually too narrow, unless a real 4f level lies inside it.", "With spin–orbit coupling a gap in r²SCAN is usually too narrow, so it needn't be nearer the real one than the gap without.", "The ground state's values with spin–orbit coupling are our DFT code's without it, plus the changes that VASP finds in r²SCAN, since our DFT code can't add it with our PAW files that hold 4f electrons in the core."], "caution": "The crystal's structure or ground state is in some doubt; see the notes after the results.", "structure": {"cell": {"a": 6.683, "c": 5.915}, "sites": [["Ba", "2a", 0, 0, 0], ["Sm", "4h", 0.1734, 0.6734, 0.5], ["Pt", "2d", 0, 0.5, 0], ["O", "2b", 0, 0, 0.5], ["O", "8k", 0.3603, 0.8603, 0.256]], "relaxed_in": "r²SCAN", "starting_structure": "a measured one from the Crystallography Open Database"}, "values": {"static_permittivity": 23.3, "electronic_permittivity": 5.17, "ionic_permittivity": 18.1, "refractive_index": 2.27, "principal_refractive_indices": [2.245, 2.245, 2.33], "birefringence": 0.085, "reflectance_below_the_gap": 0.151, "electronic_polarisability_Å3_per_formula_unit": 18.3, "static_permittivity_tensor": [[22.8, 0, 0], [0, 22.8, 0], [0, 0, 24.3]], "electronic_permittivity_tensor": [[5.04, 0, 0], [0, 5.04, 0], [0, 0, 5.43]], "born_charges_e": [{"site": "Ba", "mean": 2.89, "tensor": [[3.01, -0.07, 0], [0.07, 3.01, 0], [0, 0, 2.65]]}, {"site": "Sm", "mean": 4.29, "tensor": [[4.29, 0.53, 0], [0.53, 4.29, 0], [0, 0, 4.31]]}, {"site": "Pt", "mean": 0.82, "tensor": [[0, -1.32, 0], [-1.32, 0, 0], [0, 0, 2.46]]}, {"site": "O1", "mean": -2.71, "tensor": [[-2.97, 0.34, 0], [-0.34, -2.97, 0], [0, 0, -2.19]]}, {"site": "O2", "mean": -2.4, "tensor": [[-2.15, -0.44, 0.5], [-0.44, -2.15, 0.5], [0.68, 0.68, -2.89]]}], "infrared_active_frequencies_cm-1": [81, 85, 94, 108, 137, 173, 181, 225, 268, 316, 330, 358, 425, 596, 654], "permittivity_that_each_adds": [3.99, 0.76, 0.57, 3.06, 2.1, 0.12, 0.31, 3.76, 0.85, 0.4, 0.73, 0.6, 0.01, 0.54, 0.31], "other_optical_frequencies_cm-1": [80, 81, 110, 118, 137, 140, 158, 163, 175, 225, 233, 243, 255, 286, 357, 357, 368, 380, 583, 661, 716, 728], "highest_polar_longitudinal_frequency_cm-1": 702}, "ground_state": {"method": "r²SCAN", "program": "our DFT code", "energy_above_hull_meV_per_atom": 0, "magnetic_order_without_4f_moments": "none"}, "notes_on_the_results": {"notes": ["Of the 18.1 that the ions add to the mean permittivity, 3.99 comes from the vibration at 81 cm⁻¹ (kinetic energy 74% Ba and 17% Pt), 3.76 from that at 225 cm⁻¹ (84% O) and 3.06 from that at 108 cm⁻¹ (57% Pt, 26% Ba and 12% Sm). The polar vibrations' mean frequency, weighted by what each adds and taken over inverse squares, is 120 cm⁻¹.", "The lowest optical vibration's kinetic energy is 100% Sm, and the highest one's 99% O.", "The structure's symmetry forbids piezoelectricity.", "The remaining notes are on the crystal's structure and ground state.", "The ground state's band edges weren't searched for again with spin–orbit coupling, so its gap with that may be too wide."]}, "run_times": {"this_property": ["Our DFT code, r²SCAN DFPT Γ-point phonons, permittivity and Born charges with their ground state (18 atoms, 36 k-points, 128-point k-mesh for the field's response in a reduced basis): 4.1 min on 16 vCPUs (AMD EPYC)."]}}